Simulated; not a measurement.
{"formula": "MgSO4", "space_group": "Cmcm", "property": "large polarons", "method": {"name": "r²SCAN, by Fröhlich's model and Feynman's solution of it, from the band masses, the Born charges and the vibrations at Γ", "program": "dft", "known_error": "In our tests on six simple semiconductors and halides, the electrons' coupling lay within 20% of the value that follows from measurements in five (listed by Devreese, arXiv:cond-mat/0004497) and was half of it in CuCl (whose measured phonon we took from memory), and holes, edges of d or f bands and compounds of Pb, Bi or Po weren't tested."}, "notes": ["Masses are in electron masses, at the polar phonons' energy from each band edge, and α is the Fröhlich coupling. The model leaves out short-range forces, which can trap a carrier whatever its α.", "Here k is in the reciprocal vectors of the cell that is given.", "The remaining notes are on the crystal's structure and ground state.", "The gap in r²SCAN is typically 20 to 30% too narrow, by our tests."], "values": {"electron_frohlich_coupling": 2.41, "electron_polaron_binding_meV": 181, "electron_polaron_mass_m_e": 0.82, "hole_frohlich_coupling": 5.12, "hole_polaron_binding_meV": 404, "hole_polaron_mass_m_e": 10, "mean_longitudinal_polar_phonon_meV": 73}, "structure": {"cell": {"a": 5.183, "b": 7.9, "c": 6.464}, "sites": [["Mg", "4a", 0, 0, 0], ["S", "4c", 0, 0.3509, 0.25], ["O", "8f", 0, 0.2492, 0.0622], ["O", "8g", 0.2346, 0.4622, 0.25]], "relaxed_in": "r²SCAN", "starting_structure": "a measured one from the Crystallography Open Database"}, "ground_state": {"method": "r²SCAN", "program": "dft", "energy_above_hull_meV_per_atom": 0, "magnetic_order": "none"}, "notes_on_the_results": {"notes": ["ε∞ is 2.51 and ε₀ is 6.43, and 1/ε∞ − 1/ε₀, as a mean over directions, is 0.240. The longitudinal polar modes that screen most lie between 38 and 158 meV. One mean stands for them only roughly.", "Electrons, at Γ: the conductivity mass is 0.50, and α uses ⟨√m⟩² = 0.50. Summed over the polar modes, α is 2.41, and with a mean phonon of 73 meV the length √(ħ/2mω) is 10.2 Å. The polaron is bound by 181 meV, and its mass is 0.82.", "Holes, at the zone-boundary point k = (0, 1, 0): the conductivity mass is 2.4, and α uses ⟨√m⟩² = 2.3. Summed over the polar modes, α is 5.12, and with a mean phonon of 73 meV the length √(ħ/2mω) is 4.8 Å. The polaron is bound by 404 meV, and its mass is 10. So heavy a carrier, with so short a length, may really be a small polaron, which this model doesn't describe. Another valley at a point near k = (0, 0, 0.43), 0.06 eV further from the gap, is left out.", "Each band within 0.12 eV of an edge is calculated out to 0.4 Å⁻¹ from it, and interpolated smoothly between the calculated directions. The conductivity mass is from the carriers' mean squared speed in those bands, by Boltzmann's weights. Their kT is set to two fifths of the phonons' energy, so that a parabolic band's current would be carried at that energy.", "For the coupling and the range of masses, a band is taken as a parabola in each direction, which understates α and the polaron's mass where it flattens further out. Where it doesn't reach the phonons' energy, the parabola is fitted where it comes nearest to that, and is rough. In the coupling, a split-off band counts by its Boltzmann factor at 300 K, or is left out if it's over 0.04 eV away and flat in some direction. A polaron's mass is the conductivity mass times the factor that Feynman's whole solution gives for the ellipsoid that best fits its band."]}, "run_times": {"this_property": ["r²SCAN DFPT Γ-point phonons, permittivity and Born charges with their ground state (12 atoms, 72 k-points): 85 s on 16 vCPUs (AMD EPYC).", "r²SCAN single point with band energies, 5 runs (12 atoms, 72 k-points): from 4 s (bands at 4 k-points) to 9 s (bands at 56 k-points) on 4 vCPUs, summing to 29 s.", "Together these used 25 vCPU-minutes."]}}